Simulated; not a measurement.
{"formula": "RbPb2Br5", "space_group": "I4/mcm", "property": "lattice thermal conductivity", "of": {"temperature_K": 600}, "method": {"name": "the phonons' Boltzmann equation with three-phonon, four-phonon and isotope scattering, and wave-like tunnelling between branches, on forces from r²SCAN+rVV10", "program": "The DFT code, phono3py 4.13 and FourPhonon 1.3, with our own scripts for the force constants", "known_error": "In our tests near 300 K, some in PBEsol, crystals that were too anharmonic for this method or had imaginary modes came out at 0.3 to 4 times the measured value."}, "notes": ["An element's sites are numbered in the order in which the structure lists them.", "Wavevectors q are in the reciprocal axes of the conventional cell.", "The vibrations are calculated without spin–orbit coupling, which can shift them with such heavy atoms.", "The remaining notes are on the crystal's structure and ground state.", "Without spin–orbit coupling, the gap in r²SCAN+rVV10 of a halide of Tl or Pb is typically about 10% too narrow.", "With spin–orbit coupling a gap in r²SCAN+rVV10 is usually too narrow, so it needn't be nearer the real one than the gap without."], "caution": "Some of these results are doubtful; see the notes after them.", "values": {"conductivity_W_per_m_K": null}, "structure": {"cell": {"a": 8.394, "c": 14.41}, "sites": [["Rb", "4a", 0, 0, 0.25], ["Pb", "8h", 0.1633, 0.6633, 0], ["Br", "4c", 0, 0, 0], ["Br", "16l", 0.1549, 0.6549, 0.3629]], "relaxed_in": "r²SCAN+rVV10", "starting_structure": "a measured one from the Crystallography Open Database"}, "ground_state": {"method": "r²SCAN+rVV10", "program": "dft", "energy_above_hull_meV_per_atom": 0, "magnetic_order": "none"}, "notes_on_the_results": {"notes": ["The conductivity isn't settled, since in displacements as large as thermal motion's at 600 K the cubic forces are 36.5% of the harmonic ones, and we trust force constants of the lattice at rest only up to 30%. The fitted force constants give no imaginary phonon.", "Its phonons' widths are on average 24.1% of their frequencies, counting none as over 100%, where we trust this perturbation theory only up to 8%. Without four-phonon scattering, whose calculated rates are unsure once they are so high, the mean width would be 14.6%. The solution itself came to 0.27 W/(m K), as a mean over directions. That and the figures below may be far off, and count as no values. In our tests, crystals that were too anharmonic mostly came out at 0.4 to 0.9 times their measured conductivities, but CuI at 4 times. The force constants were fitted to the forces in 68 randomly displaced supercells, with Born charges found by perturbation theory with r²SCAN.", "By direction, the solution came to 0.31 W/(m K) in the plane of a and b, and 0.20 along c.", "The heat capacity is 1.30 MJ/(m³ K). In displacements as large as classical thermal motion's, the cubic forces are 37% of the harmonic ones. The strongest bonds set that figure, which says little of a loosely held atom. Over all the modes, most of which carry little heat, the phonons' widths are on average 24.1% of their frequencies, and would be 14.6% without four-phonon scattering. Four-phonon collisions make 30% of the scattering of those that carry the heat.", "Half of the heat is carried by phonons below 23 cm⁻¹, and nine tenths below 78, in a spectrum that reaches 155. Half is carried by free paths of over 2.5 nm, in modes that hold 1.00% of the heat capacity. Half is carried by phonons that are faster than 1.2 km/s, and half by those that live longer than 1.9 ps. These medians follow whichever modes still carry the heat, so more scattering can raise them.", "By frequency, in steps of 20 cm⁻¹ from zero, the shares of the heat are 43, 28, 14, 6, 3 and 2%, with 5% above 120. By branch, counted from the lowest at each wavevector, the first 6 carry 19, 22, 22, 2, 2 and 3%, and the other 42 together 30%.", "These are the 8 modes with the largest shares of the heat on this mesh of 490 wavevectors, each with its number of equivalent wavevectors, its frequency, speed and lifetime, and their joint share: branch 3 at q = (1/7, 0, 0), ×4, 15 cm⁻¹, 2.6 km/s, 5.0 ps, 4.1%; branch 1 at q = (1/7, 0, 1/5), ×8, 9 cm⁻¹, 1.2 km/s, 13 ps, 3.9%; branch 3 at q = (0, 0, 1/5), ×2, 9 cm⁻¹, 2.0 km/s, 22 ps, 3.9%; branch 2 at q = (1/7, 0, 0), ×4, 10 cm⁻¹, 1.8 km/s, 10 ps, 3.8%; branch 3 at q = (1/7, 0, 1/5), ×8, 18 cm⁻¹, 2.4 km/s, 3.3 ps, 3.6%; branch 2 at q = (1/7, 0, 1/5), ×8, 12 cm⁻¹, 1.6 km/s, 6.5 ps, 3.2%; branch 3 at q = (1/7, 1/7, 1/5), ×8, 25 cm⁻¹, 2.6 km/s, 2.2 ps, 2.6%; branch 1 at q = (1/7, 0, 0), ×4, 8 cm⁻¹, 1.4 km/s, 9.5 ps, 2.3%. The modes nearest Γ also stand for the longer waves that the mesh misses, so their shares, and those of the lowest frequencies, depend on the mesh. The four-phonon rates are sampled at random, so the lifetime and share of a mode that is scattered mostly that way can be far off.", "It would be 20% higher without four-phonon scattering, the same with one isotope of each element, and the same by relaxation times. Tunnelling between modes gives 60% of it, or 0.16 W/(m K), which is left out of the shares of the heat above. Our own correction for the longest sound waves, which phono3py's mesh samples poorly, gives 5% of the conductivity. In grains of 100 nm, whose walls scatter every phonon, it is 0.26 W/(m K), or 96% as much. That includes 0.16 W/(m K) of tunnelling, which was calculated again with the walls' scattering added to the modes' widths. Of the heat in those grains, tunnelling aside, half is carried below 24 cm⁻¹ and nine tenths below 81, and the lowest three branches carry 60%. With tunnelling, the conductivity within such a grain is 0.30 W/(m K) along a, 0.30 along b and 0.19 along c. Tunnelling isn't calculated again for the mean values without four-phonon scattering and with one isotope of each element, but is held at 0.16 W/(m K).", "By the fitted force constants, the lowest optical mode at Γ is 31 cm⁻¹, moving the atoms mostly along c, with 78% of its kinetic energy on Pb and 12% on Br (12% on Br2); and the lowest mode of the waves that double the cell, at the zone-boundary point q = (0, 0, 1), is 20 cm⁻¹, moving the atoms mostly perpendicular to c, with 78% of its kinetic energy on Pb and 22% on Br (18% on Br2). Under 40 cm⁻¹ the fit can be off by tens of cm⁻¹, and can hide a weak instability. A mode can be low because its atoms are heavy, so these shares needn't show which atom is held most loosely.", "At 600 K its phonons are strongly damped. Heat then also shifts their frequencies, which is left out, and can change the value by a third or more.", "A separate calculation of its harmonic spectrum, by frozen waves, found no imaginary mode at its own wavevectors."]}, "run_times": {"this_property": ["Drawing of randomly displaced supercells: 1 s on 4 vCPUs (AMD EPYC).", "r²SCAN+rVV10 single point, 68 runs: from 8 s to 24 s (both of those: 48 atoms, 4 k-points) on 16 vCPUs, summing to 13 min.", "r²SCAN+rVV10 single point, 4 runs: from 13 s (48 atoms, 2 k-points) to 19 s (64 atoms, 1 k-point) on 4 vCPUs (AMD EPYC), summing to 66 s.", "r²SCAN DFPT permittivity and Born charges with their ground state (16 atoms, 16 k-points, further k-points of its own for the field's response): 14 s on 16 vCPUs (Intel Xeon).", "phono3py and FourPhonon, phonon Boltzmann transport with three-phonon scattering and randomly sampled four-phonon processes, after a fit of force constants to given forces (16 atoms, 490 three-phonon q-points): 4.1 min on 16 vCPUs (AMD EPYC).", "Together these used 4.7 vCPU-hours."]}}